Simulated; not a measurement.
{"formula": "Ca3Ga2N4", "space_group": "C2/c", "property": "vacancy", "of": {"defect": "Ga vacancy", "charge": 0}, "method": {"name": "r²SCAN supercell, relaxed in a fixed cell", "program": "dft", "known_error": "In 25 pure metals the vacancy's energy was 0.3 eV from the measured one on average and up to 1.1 eV off, and five vacancies other than O's in compounds with a gap were 0.2 to 1.1 eV too low; no alloy or metallic compound was checked, and of magnetic compounds only two oxides, whose O vacancies were 0.3 and 0.9 eV too high."}, "notes": ["It is in a supercell of 72 atoms that repeats every 10.0 Å.", "In the compound the chemical potential of Ga is at most its element's, and wherever it is lower, the vacancy costs less by as much.", "Only the neutral defect was calculated, though in a crystal with a gap a charged one may cost less.", "The remaining notes are on the crystal's structure and ground state.", "The gap in r²SCAN is typically 20 to 30% too narrow, by our tests."], "structure": {"cell": {"a": 10.628, "b": 8.321, "c": 5.553, "beta": 91.19}, "sites": [["Ca", "4e", 0, 0.1016, 0.25], ["Ca", "8f", 0.1163, 0.3647, 0.5449], ["Ga", "8f", 0.203, 0.1192, 0.9054], ["N", "8f", 0.1178, 0.325, 0.0185], ["N", "8f", 0.158, 0.0812, 0.568]], "relaxed_in": "r²SCAN", "starting_structure": "a measured one from the Crystallography Open Database"}, "values": {"formation_energy_with_its_atom_put_in_its_element_eV": 5.11, "the_same_with_no_atom_moved_eV": 6.36, "element_as": "α-Ga (space group Cmce)", "change_of_net_moment_muB": 1.0}, "ground_state": {"method": "r²SCAN", "program": "dft", "energy_above_hull_meV_per_atom": 0, "magnetic_order": "none"}, "notes_on_the_results": {"notes": ["Relaxing moves the nearest atoms: 4 N by between 0.42 Å inwards and 0.49 Å outwards. That counts only the distance from the site, and the whole move is up to 2.70 Å. The distances that shorten by 0.4 Å or more, to under 3.6 Å, are 1 N–N from 3.37 to 1.27 Å, 1 Ca–Ga from 3.57 to 3.04 Å, 1 Ca–N from 4.59 to 2.53 Å, 1 Ga–N from 4.09 to 2.14 Å, 1 Ca–N from 3.66 to 2.85 Å, 1 Ca–N from 5.45 to 3.28 Å and 6 more, which may include new bonds.", "The crystal's gap in r²SCAN is 2.56 eV, and the vacancy leaves 2.0 electrons in it, about 0.3 eV above the valence band, and 2.0 empty states in it, about 1.6 eV above the valence band, and 1.0 empty states in it, about 2.0 eV above the valence band. Further filled levels lie up to about 0.1 eV above the valence band.", "A learned potential (PET-OMat) gave DFT its first guess. It also pushed the atoms around this vacancy to look for other minima, and the lowest that it reached in that way led DFT to a higher form. Eight further starting structures for DFT had a new bond between two of the vacancy's anions, or one anion moved into the empty site. One of the second kind gave the lowest form. Also relaxed: the same site from a starting structure with bonded anions, 0.19 eV higher (its largest move is N's 2.03 Å, its shortest new contact is N–N at 1.27 Å and its highest filled level lies about 0.4 eV above the valence band); the same site from its first guess, 0.26 eV higher (its largest move is Ca's 0.35 Å); the same site from a pushed guess, 0.38 eV higher (its largest move is N's 0.99 Å, its shortest new contact is N–N at 1.36 Å and its highest filled level lies about 0.5 eV above the valence band); the same site from a starting structure with bonded anions, 0.64 eV higher; the same site from a starting structure with an anion in the empty site, 0.76 eV higher; the same site from a starting structure with an anion in the empty site, 0.86 eV higher; the same site from a starting structure with bonded anions, 0.88 eV higher; the same site from a starting structure with an anion in the empty site, 0.89 eV higher."]}, "run_times": {"this_property": ["The learned potential PET-OMat, relaxations of a supercell with a vacancy (71 atoms, 1 defect position): 52 s on 16 vCPUs (AMD EPYC).", "r²SCAN relaxation in a fixed cell, 23 runs (8 k-points): from 28 s (71 atoms, 6 steps) to 1.8 min (71 atoms, spin-polarised, 8 steps) on 16 vCPUs (AMD EPYC), summing to 26 min.", "r²SCAN single point, 29 runs (71 atoms, spin-polarised): from 26 s (8 k-points) to 63 s (16 k-points) on 16 vCPUs (AMD EPYC), summing to 19 min.", "r²SCAN single point, 2 runs (18 atoms): 4 s (32 k-points) and 9 s (64 k-points) on 4 vCPUs (AMD EPYC).", "Together these used 12 vCPU-hours.", "Its runs, timed or not, include those on the perfect crystal, but not any shared ones behind its element's energy."]}}